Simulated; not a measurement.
{"formula": "LaMnRuAs2", "space_group": "I-4m2", "property": "Mössbauer parameters", "of": {"nucleus": "99Ru"}, "method": {"name": "r²SCAN", "program": "dft", "known_error": "In our tests its isomer shifts missed 11 measured ones by 0.06 mm/s on average, of a range of 1.9."}, "notes": ["The parameters are for atoms at rest. Velocities are for the γ ray of 89.4 keV. The coupling is eQVzz, for the excited level's tabulated quadrupole moment Q of +231 mb (Stone, IAEA, INDC(NDS)-0833, 2021).", "The hyperfine field rests on the calculated magnetic order, leaves out its orbital and dipolar parts, which can be as large, and isn't given as a value. In our tests on two oxides, with parallel spins, it was 0.9 and 2.9 times the measured one.", "The isomer shift is against Ru metal, from the density at the nucleus by a straight line that is fitted to the measured shifts of 11 sites. Four of those are complex ions, which we calculated in salts of our own choice. We haven't compared this nucleus's calculated couplings with measured ones.", "The gradients are those of the magnetic state, whose order, uneven filling of the orbitals or slight distortion can give a site a gradient or an asymmetry that the structure's symmetry forbids.", "The remaining notes are on the crystal's structure and ground state.", "r²SCAN can give a metal moments that are too large, or that the real one lacks, and can choose the wrong order."], "caution": "The crystal's structure or ground state is in some doubt; see the notes after the results.", "values": {"sites": {"Ru": {"isomer_shift_mm_per_s": -0.52, "quadrupole_coupling_mm_per_s": 0.39, "Vzz_1e21_V_per_m2": 5.0, "asymmetry": 0.1, "Vzz_axis": "along c", "contact_hyperfine_field_T": null}}}, "structure": {"cell": {"a": 3.991, "c": 12.181}, "sites": [["La", "2a", 0, 0, 0], ["Mn", "2c", 0, 0.5, 0.25], ["Ru", "2d", 0, 0.5, 0.75], ["As", "4e", 0, 0, 0.3707]], "relaxed_in": "r²SCAN", "starting_structure": "a calculated one from the Alexandria database"}, "ground_state": {"method": "r²SCAN", "program": "dft", "energy_above_hull_meV_per_atom": 102, "magnetic_order": "antiferromagnetic"}, "notes_on_the_results": {"notes": ["At Ru the calculation gives a contact hyperfine field of size 0.3 T.", "By Löwdin's projections, Ru's d orbitals hold 7.52 electrons, and dxy + dx²−y² − (dxz + dyz)/2 − dz² is +0.08, with z along the axis of Vzz. These counts move charge from anions to cations, so they compare only between sites with like neighbours, and to about 0.03 electron. A positive imbalance makes Vzz more positive, but uneven p orbitals, which aren't counted, often outweigh it.", "The remaining notes are on the crystal's structure and ground state.", "In its magnetic order, a distortion strains the crystal by up to 0.3% and shifts atoms by up to 0.01 Å, which is averaged out in the structure that is given."]}, "run_times": {"this_property": ["r²SCAN single point with electric field gradients, 2 runs (10 atoms, spin-polarised): 76 s (972 k-points) and 2.5 min (2,304 k-points) on 16 vCPUs (AMD EPYC).", "r²SCAN single point (10 atoms, 480 k-points, spin-polarised): 53 s on 16 vCPUs (AMD EPYC).", "Together these used 75 vCPU-minutes."]}}